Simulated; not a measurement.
{"film": "amorphous In–Ga oxide (In:Ga = 1:2)", "defect": "none", "method": "Plane-wave PAW DFT in VASP 6.6.1, with the potentials In_d, Ga_d_GW, Zn, O and H, at 450 eV, in a periodic amorphous cell of about 72 metal atoms, made self-consistent at the one k-point (¼, ¼, ¼). Each run begins with a rough one in PBEsol, which in a charged cell gives a BRMIX warning, as it starts from neutral atoms. Every run is a single point at a structure that r²SCAN relaxed in our DFT code, in a cell that a learned potential had quenched. r²SCAN and LAK are meta-GGAs, and HSE06 is a screened hybrid. A shift is a core electron's binding energy, as XPS sees it, less its element's mean in the perfect cell. An initial-state shift has no hole, and is that of the depth of r²SCAN's 1s level, for the metals too. A shift with the hole comes from the cost in total energy of taking an electron from one atom's O 1s, In 3d, Ga 2p or Zn 2p shell and out of the cell, while the valence electrons relax, without spin, and the atoms and the other core electrons are held. That cost less the 1s level's depth is set against its mean over eight O, or two atoms of that metal, drawn at random from the perfect cell, and the difference is added to the initial-state shift. So a cell's drawn atoms of one element have the same mean shift in every method, and the methods' agreement on the metals is partly by construction. The crystals were relaxed in r²SCAN in VASP, and then run likewise. In, Ga and Zn count as bonded to O within 2.65, 2.35 and 2.5 Å, and to H within 2.45, 2.2 and 2.25, and H to O within 1.3.", "film's_making": "The film is modelled by 8 cubic, periodic and stoichiometric cells of 180 atoms, with no surface and no hydrogen of their own. A learned potential cooled each from a melt, at 10 K/ps from 1,900 to 700 K, at no pressure. r²SCAN relaxed the cells to zero pressure, though a cube keeps a shear stress of about 1 GPa, and aged them: it put a vacancy (neutral, and +2) or a proton at each O, or a hydride beside each metal atom, relaxed, undid that and relaxed again, and kept any form that was over 0.04 eV lower with no O–O or metal–metal bond. A wider search can still find lower ones. A sputtered or ALD film isn't made so, and its structure may differ.", "known_errors": "An initial-state shift can have the wrong sign beside a defect: in our first 450 or so defects, r²SCAN's hole added 0.4 to 1.0 eV at a hydroxyl, and took 0.3 to 1.0 eV from a metal with trapped electrons, 0.2 ± 0.1 from a hydride's metal and 0.1 ± 0.2 from an O beside a vacancy. Beside a charged defect that was alone, with no free carriers, the shifts would be roughly 0.2 eV higher for each positive charge and lower for each negative one, which can be 100% of them, and that isn't added. The few drawn atoms leave the zero of the shifts with a hole unsure by about 0.04 eV, or 8% of a shift of 0.5 eV. In five defects' cells, a cutoff of 600 eV or four k-points moved r²SCAN's shifts by at most 0.01 eV, or 2% of their mean size. Between gases, such shifts were within about 5% of those of PySCF with all electrons, though each metal had only two or three gases. No larger cell was tried, and no second code has repeated a film.", "lab_check": "Against hydroxyls' measured O 1s shifts in eight crystalline hydroxides and oxyhydroxides, r²SCAN's were 14% (0.16 eV) off on average, mostly too small, which passes our bar of 25%. LAK's and HSE06's were 12% off. In amorphous InGaZnO₄, ZnGa₂O₄ and ZnAl₂O₄, seven separations of O 1s from a metal's line, less the same in that metal's own oxide, were 92% (0.23 eV) off in r²SCAN, which misses that bar, though the sources themselves scatter by 0.1 to 0.3 eV. The shifts of metal–metal bonds in GaSe and InSe had the right sign and were 33% too small, but are too few for a test. No shift at a vacancy or a hydride was checked.", "series": "XPS shifts: perfect cells of amorphous In–Ga oxide (In:Ga = 1:2)", "cell": {"name": "cell 1", "atoms": "In24 Ga48 O108", "side_Å": 13.02, "film's_density_g/cm³": 5.82}, "atoms": [{"line": "In 3d of atom 4", "neighbours": "O at 2.05, 2.16, 2.23, 2.28, 2.29, 2.33 and 2.56 Å; nearest metal Ga at 3.03 Å", "initial-state_shift_in_r²SCAN_eV": -0.13, "shift_with_the_hole_eV": {"r²SCAN": -0.11, "LAK": -0.11, "HSE06": -0.13}}, {"line": "In 3d of atom 20", "neighbours": "O at 2.08, 2.17, 2.18, 2.25, 2.27 and 2.36 Å; nearest metal Ga at 3.17 Å", "initial-state_shift_in_r²SCAN_eV": 0.33, "shift_with_the_hole_eV": {"r²SCAN": 0.3, "LAK": 0.31, "HSE06": 0.33}}, {"line": "Ga 2p of atom 33", "neighbours": "O at 1.84, 1.86, 1.88 and 1.89 Å; nearest metal Ga at 3.10 Å", "initial-state_shift_in_r²SCAN_eV": 0.04, "shift_with_the_hole_eV": {"r²SCAN": 0.03, "LAK": 0.04, "HSE06": 0.03}}, {"line": "Ga 2p of atom 67", "neighbours": "O at 1.82, 1.82, 1.88 and 1.89 Å; nearest metal Ga at 3.05 Å", "initial-state_shift_in_r²SCAN_eV": 0.1, "shift_with_the_hole_eV": {"r²SCAN": 0.11, "LAK": 0.1, "HSE06": 0.12}}, {"line": "O 1s of atom 87", "neighbours_(and_how_many_O_each_metal_has)": "Ga at 1.86 Å (4 O), Ga at 1.96 Å (5 O), Ga at 2.17 Å (5 O), In at 2.28 Å (7 O)", "initial-state_shift_in_r²SCAN_eV": 0.09, "shift_with_the_hole_eV": {"r²SCAN": 0.14, "LAK": 0.12, "HSE06": 0.13}}, {"line": "O 1s of atom 114", "neighbours_(and_how_many_O_each_metal_has)": "Ga at 1.81 Å (5 O), Ga at 1.87 Å (5 O), In at 2.05 Å (7 O)", "initial-state_shift_in_r²SCAN_eV": -0.47, "shift_with_the_hole_eV": {"r²SCAN": -0.22, "LAK": -0.24, "HSE06": -0.24}}, {"line": "O 1s of atom 115", "neighbours_(and_how_many_O_each_metal_has)": "Ga at 1.85 Å (4 O), In at 2.09 Å (6 O), In at 2.14 Å (5 O)", "initial-state_shift_in_r²SCAN_eV": 0.01, "shift_with_the_hole_eV": {"r²SCAN": 0.02, "LAK": 0.03, "HSE06": 0.02}}, {"line": "O 1s of atom 121", "neighbours_(and_how_many_O_each_metal_has)": "Ga at 1.97 Å (5 O), In at 2.15 Å (5 O), Ga at 2.15 Å (6 O), In at 2.28 Å (6 O)", "initial-state_shift_in_r²SCAN_eV": 0.12, "shift_with_the_hole_eV": {"r²SCAN": -0.06, "LAK": -0.06, "HSE06": -0.07}}, {"line": "O 1s of atom 133", "neighbours_(and_how_many_O_each_metal_has)": "Ga at 1.86 Å (4 O), Ga at 1.91 Å (4 O), In at 2.16 Å (5 O)", "initial-state_shift_in_r²SCAN_eV": 0.42, "shift_with_the_hole_eV": {"r²SCAN": 0.47, "LAK": 0.49, "HSE06": 0.48}}, {"line": "O 1s of atom 135", "neighbours_(and_how_many_O_each_metal_has)": "Ga at 1.96 Å (5 O), Ga at 2.02 Å (5 O), In at 2.14 Å (5 O), Ga at 2.24 Å (6 O)", "initial-state_shift_in_r²SCAN_eV": 0.58, "shift_with_the_hole_eV": {"r²SCAN": 0.47, "LAK": 0.48, "HSE06": 0.48}}, {"line": "O 1s of atom 159", "neighbours_(and_how_many_O_each_metal_has)": "Ga at 1.96 Å (6 O), Ga at 1.98 Å (5 O), In at 2.18 Å (6 O), In at 2.26 Å (5 O)", "initial-state_shift_in_r²SCAN_eV": 0.26, "shift_with_the_hole_eV": {"r²SCAN": 0.18, "LAK": 0.18, "HSE06": 0.18}}, {"line": "O 1s of atom 177", "neighbours_(and_how_many_O_each_metal_has)": "Ga at 1.83 Å (4 O), In at 2.07 Å (4 O), In at 2.13 Å (6 O)", "initial-state_shift_in_r²SCAN_eV": 0.28, "shift_with_the_hole_eV": {"r²SCAN": 0.3, "LAK": 0.3, "HSE06": 0.32}}], "initial-state_shifts_of_all_its_atoms_in_r²SCAN_eV": {"In": {"atoms": 24, "standard_deviation": 0.27, "least": -0.57, "most": 0.52, "mean_by_neighbours,_where_three_or_more_have_them": {"the 10 with 5 O": 0.03, "the 11 with 6 O": -0.09}}, "Ga": {"atoms": 48, "standard_deviation": 0.23, "least": -0.67, "most": 0.44, "mean_by_neighbours,_where_three_or_more_have_them": {"the 18 with 4 O": 0.12, "the 27 with 5 O": -0.07, "the 3 with 6 O": -0.07}}, "O": {"atoms": 108, "standard_deviation": 0.38, "least": -1.12, "most": 0.63, "mean_by_neighbours,_where_three_or_more_have_them": {"the 21 with Ga3": 0.06, "the 19 with In2Ga": -0.24, "the 18 with In2Ga2": 0.1, "the 4 with In3Ga": 0.18, "the 36 with InGa2": 0.0, "the 9 with InGa3": 0.08}}}, "mean_binding_energy_of_O_1s_less_a_metal_line's,_less_the_same_in_its_crystalline_oxide_eV": {"In 3d, against In₂O₃": {"r²SCAN": 0.13, "LAK": 0.12, "HSE06": 0.11}, "Ga 2p, against β-Ga₂O₃": {"r²SCAN": -0.31, "LAK": -0.28, "HSE06": -0.31}}, "mean_seconds_for_one_hole_on_16_vCPUs,_with_the_last_two_starting_from_r²SCAN's_orbitals": {"the start in PBEsol": 296, "r²SCAN": 500, "LAK": 654, "HSE06": 2941}, "run_times": ["r²SCAN ground state, with core levels and field gradients, in VASP (180 atoms): 533 s on 16 vCPUs (AMD EPYC).", "single points with a core hole in r²SCAN, then LAK, then HSE06, in VASP, 12 runs (180 atoms): 2,987 to 5,972 s each on 16 vCPUs (AMD EPYC, Intel Xeon).", "LAK ground state, with core levels and field gradients, in VASP (180 atoms): 874 s on 16 vCPUs (Intel Xeon).", "HSE06 ground state, with core levels and field gradients, in VASP (180 atoms): 2,691 s on 16 vCPUs (Intel Xeon)."]}